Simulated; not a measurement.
{"formula": "C10H8N6Se2Zn", "space_group": "Cmce", "property": "point defect", "of": {"defect": "Se vacancy"}, "method": {"name": "r²SCAN+rVV10 supercell at one k-point, searched from several starting structures in PBEsol, corrected for its size, and set against HSE06's band edges", "program": "VASP 6.6.1, with our DFT code for the band edges and the permittivity, and pydefect 0.10.1 for the correction", "known_error": "Seven anion vacancies' levels were 0.6 eV from measured ones on average; formation energies were 0.5 eV off for Schottky and Frenkel pairs, nearly all in halides, and a like calculation of neutral oxygen vacancies was 0.8 eV off."}, "notes": ["Charges from +2 to −2 were calculated, in a supercell of 108 atoms whose images lie 9.4 Å apart. There, at one mean-value k-point, away from Γ, VASP relaxed seven defect structures with PBEsol, and then, with r²SCAN+rVV10, the best at each charge that the defect held. A relaxation stops, often at its first step in the second functional, once it is predicted to gain under 4 meV more in the first or 8 meV in the second, and that gain is counted. One that runs out of steps may have up to 50 meV left. The size correction (after Kumagai and Oba) uses a static permittivity of 3.9 to 5.6 by axis.", "The remaining notes are on the crystal's structure and ground state.", "The gap in r²SCAN+rVV10 is typically 20 to 30% too narrow, by our tests."], "caution": "Some of these results are doubtful; see the notes after them.", "structure": {"cell": {"a": 9.405, "b": 15.651, "c": 8.78}, "sites": [["Zn", "4a", 0, 0, 0], ["C", "8e", 0.25, 0.0254, 0.25], ["C", "8e", 0.25, 0.1962, 0.25], ["C", "8f", 0, 0.1194, 0.7293], ["C", "16g", 0.1728, 0.15, 0.1445], ["N", "8f", 0, 0.1021, 0.86], ["N", "16g", 0.1672, 0.0645, 0.1482], ["H", "8e", 0.25, 0.2654, 0.25], ["H", "8e", 0.25, 0.4563, 0.25], ["H", "16g", 0.1129, 0.1814, 0.0553], ["Se", "8f", 0, 0.1435, 0.5339]], "relaxed_in": "r²SCAN+rVV10", "starting_structure": "a measured one from the Crystallography Open Database"}, "values": {"stable_charges": null, "transition_levels": null, "formation_energy_with_fermi_level_at_valence_band_top_eV": null, "formation_energy_with_fermi_level_in_mid_gap_eV": null}, "ground_state": {"method": "r²SCAN+rVV10", "program": "our DFT code", "energy_above_hull_meV_per_atom": 270, "magnetic_order": "none"}, "notes_on_the_results": {"notes": ["The band edges are HSE06's, by our DFT code, 3.0 eV apart. Aligned by the mean electrostatic potential, HSE06's valence-band top lies 0.35 eV below r²SCAN+rVV10's, and its conduction-band bottom 0.45 eV above r²SCAN+rVV10's, whose gap is 2.23 eV with the supercell's settings. Unless it is said below, a deep level stays put while those edges move, so its depth changes by that edge's shift.", "The defect's levels aren't settled, since at a charge of +2 the whole cell rearranged. Started from the same rearrangement, the perfect supercell gains nothing that matters in PBEsol, so the rearrangement is the defect's own, and reaches too far for this cell.", "The study goes on without counting those runs of the defect, so none of the numbers below is settled. That leaves no calculated state at a charge of +2, though one there may be stable. It may lie far lower, so any formation energy below may be far too high, and any charge beyond those that were calculated is a guess. The states that are counted give no level in the gap.", "At a charge of 0, its nearest C (at first 1.76 Å away) moves about 0.1 Å outwards.", "Formation energy, not settled: 0.57 eV with the Fermi level in mid-gap (0.57 eV at the valence-band top and 0.57 eV at the conduction-band bottom), with a chemical potential, counted from the element at 0 K, of −0.13 eV for Se, in equilibrium with elemental C, solid NH₃ from the Materials Project, solid ZnSe from the Materials Project, solid C₃H₆N₆ and solid Zn(NH₃)₂Se₄ from the Materials Project. By these energies the crystal can't form from H₂ and N₂ at 1000 K and 1 bar (−0.71 eV for H and −1.03 eV for N), so, of the growths that its competing phases allow, the one that needs the least of those gases is taken, whether or not it is the best. These energies put the crystal 270 meV per atom above its competing phases of other formulas, so it is taken as level with them, which narrows the chemical potentials' range or fixes them.", "At a charge of +2 at least one starting structure didn't settle, or rearranged the whole cell, and is left out.", "The remaining notes are on the crystal's structure and ground state.", "Its volume ends 6% smaller and its cell's b ends 6% shorter than in the measured structure from which it began. The calculation leaves out thermal and zero-point expansion."]}, "run_times": {"this_property": ["Our DFT code, r²SCAN single point (54 atoms, 16 k-points): 18 s on 4 vCPUs (AMD EPYC).", "Our DFT code, r²SCAN single point (54 atoms, 72 k-points): 13 s on 16 vCPUs (AMD EPYC).", "Our DFT code, r²SCAN single point with band energies, 3 runs (54 atoms): from 12 s (36 k-points, bands at 4 k-points) to 19 s (16 k-points, bands at 59 k-points) on 16 vCPUs (AMD EPYC), summing to 48 s.", "Our DFT code, HSE06 single point with band energies (54 atoms, 3×3×3 k-mesh, bands at 4 k-points): 4.2 min on 32 vCPUs (AMD EPYC).", "Our DFT code, r²SCAN DFPT Γ-point phonons, permittivity and Born charges with their ground state (54 atoms, 3×3×3 k-mesh, further k-points of its own for the field's response): 2.5 min on 16 vCPUs (AMD EPYC).", "pydefect, finite-size charge corrections, 6 runs: 3 s each on 4 vCPUs (AMD EPYC), summing to 18 s.", "Its runs, timed or not, include those on the perfect crystal, and any on an element, but not those behind its hull of competing phases."]}}